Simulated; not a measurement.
{"formula": "CsLiCl2", "space_group": "C2/c", "property": "effective masses", "method": {"name": "r²SCAN+rVV10 without spin–orbit coupling or phonons, as the bare bands' conductivity masses, averaged over each edge's carriers at 300 K", "program": "The DFT code and BoltzTraP2 26.3.1", "known_error": "We have no test on bands as narrow as its holes', whose masses depend strongly on the functional, and whose real carriers often hop as small polarons, while in our tests the electrons' masses of 12 semiconductors were 8% off HSE06's."}, "notes": ["A carrier's mass is the harmonic mean over directions.", "The distance to the next band is the least at one k-point, among the states within 0.1 eV of the edge.", "The remaining notes are on the crystal's structure and ground state.", "The gap of a halide in r²SCAN+rVV10 is typically 25 to 35% too narrow, by our tests."], "values": {"electron_mass_mₑ": 0.44, "electron_masses_by_direction_mₑ": {"along b": 0.4, "at 20° from the normal to the bc plane": 0.45, "at 14° from [10−1]": 0.49}, "electron_density_of_states_mass_mₑ": 0.44, "effective_density_of_conduction_states_at_300_K_per_cm3": 7.3e+18, "conduction_bottom_at": "Γ", "distance_to_the_next_conduction_band_eV": 0.63, "hole_mass_mₑ": 5.6, "hole_masses_by_direction_mₑ": {"along [101]": 2.4, "at 17° from [10−1]": 12, "along b": 34}, "hole_density_of_states_mass_mₑ": 9.3, "effective_density_of_valence_states_at_300_K_per_cm3": 7.2e+20, "valence_top_at": "Γ", "distance_to_the_next_valence_band_eV": 0.0}, "structure": {"cell": {"a": 7.164, "b": 13.422, "c": 9.691, "beta": 97.26}, "sites": [["Cs", "8f", 0.2216, 0.0983, 0.4364], ["Li", "8f", 0.2409, 0.1974, 0.8665], ["Cl", "4e", 0, 0.3168, 0.25], ["Cl", "4e", 0, 0.8969, 0.25], ["Cl", "8f", 0.2004, 0.3677, 0.9081]], "relaxed_in": "r²SCAN+rVV10", "starting_structure": "a calculated one from the Materials Project"}, "ground_state": {"method": "r²SCAN+rVV10", "program": "dft", "energy_above_hull_meV_per_atom": 2, "magnetic_order": "none"}, "run_times": {"this_property": ["r²SCAN+rVV10 single point with band energies, 6 runs (16 atoms, 24 k-points): from 8 s (bands at 39 k-points) to 25 s (bands at 320 k-points) on 16 vCPUs (AMD EPYC), summing to 1.7 min.", "BoltzTraP2, band interpolation and Boltzmann transport (16 atoms, 12 bands, 585 irreducible k-points): 21 s on 4 vCPUs (AMD EPYC).", "Together these used 29 vCPU-minutes."]}}